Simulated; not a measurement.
{"material": "amorphous La₀.₈Dy₀.₂O₁.₅ on 4H-SiC", "family": "amorphous insulators on GaN and silicon carbide", "design": {"channel": "4H-SiC", "host": "La", "guest": "Dy", "share": 0.2, "nitrogen": 0}, "what": "one periodic stack of amorphous La₀.₈Dy₀.₂O₁.₅ and 4H-SiC(0001), with two interfaces", "formula": "Dy7La27C120H24O63Si120", "method": "Quenched from the melt with the learned potential PET-MAD, and partly relaxed in r²SCAN (our DFT code) with the channel's inner planes held. The barriers use this stack's line-up, HSE06 edges for the channel, and dielectric-dependent PBE0 edges for the vibrating glass. The channel is two mirrored halves, whose backs are capped with hydrogen and face each other across a gap.", "check_against_measurements": {"summary": "Barriers for holes were compared with 18 photoemission values from three groups, mostly of simple oxides on GaN. A change of insulator within one group's values was 0.63 eV off, against 1.03 eV for predicting no change, but among the metal oxides alone it was hardly better than predicting no change. Barriers for electrons failed the same check (1.6 eV off, no better than no change), and oxynitrides, the interface's own dipole and the other properties are unchecked.", "properties": {"barrier for holes": {"bar": "missed, with an error in a change of 0.63 eV, where 0.5 was allowed and predicting no change gives 1.03", "least_change_taken_as_resolved": "0.65 eV"}}, "failed": {"barrier for electrons": "an error in a change of 1.63 eV, against a bar of 0.50 and 1.60 for predicting no change"}}, "known_limit": "Against 12 measured cases on GaN and SiC, ten of this method's conduction edges were within about 0.8 eV, as often high as low. MgO's was about 3 eV too low, and that of an oxide of Al and Ti 1.5 eV too high. So a change in the barrier for electrons between insulators was no better than predicting none. Where our DFT code holds a lanthanide's 4f shell in the core, it uses pslibrary's PAW files with an added f projector. That projector was set by agreement with VASP, so a repeat in VASP isn't wholly independent.", "caveats": ["The learned potential treated Dy as Y. DFT has Dy with its 4f shell in the core, so the edges leave out any 4f levels.", "By our own rule, a cell is partly crystallised if its cations' strongest Bragg peak is over half a perfect crystal's. Glassy ones have 0.15 to 0.4 of it, and some lie between.", "The hybrid's gaps of these glasses can miss those of real films by about 2 eV either way. Silica's is 9.9 eV against a measured 8.9 (Afanas'ev and Stesmans, 2000), and MgO's barriers on GaN are 2.3 eV for holes and 0.1 for electrons, against a measured 1.2 and 2.8 (Supardan and colleagues, 2019)."], "caution": "Some of these results are doubtful; see the notes after them.", "quench_ps": 13.8, "partly_crystallised": false, "strongest_bragg_peak_of_the_cations": 0.417, "barriers_ev": {"electrons": 0.416, "holes": 1.438}, "r2scan_gap_at_one_k_point_ev": 1.441, "largest_force_left_ev_angstrom": 0.087, "structure_from_learned_potential": {"lattice_angstrom": [[9.228, 5.328, 0.0], [-9.228, 5.328, 0.0], [0.0, 0.0, 46.134]], "sites_fractional": [["Si", 1.0, 0.5063, 0.5927], ["Si", 0.168, 0.835, 0.5947], ["Si", 0.9979, 0.9962, 0.5948], ["Si", 0.1631, 0.3356, 0.5953], ["Si", 0.3344, 0.6683, 0.5948], ["Si", 0.3331, 0.1692, 0.5955], ["Si", 0.4978, 0.4997, 0.5907], ["Si", 0.6678, 0.8392, 0.5941], ["Si", 0.5012, 0.0034, 0.596], ["Si", 0.669, 0.337, 0.5939], ["Si", 0.8288, 0.665, 0.5942], ["Si", 0.8347, 0.1715, 0.5943], ["C", 0.1698, 0.6707, 0.58], ["C", 0.3346, 0.0033, 0.5814], ["C", 0.1651, 0.1676, 0.5817], ["C", 0.33, 0.4998, 0.5804], ["C", 0.5002, 0.8368, 0.5809], ["C", 0.499, 0.3329, 0.5801], ["C", 0.6653, 0.67, 0.58], ["C", 0.8353, 0.0032, 0.5806], ["C", 0.6662, 0.1676, 0.5807], ["C", 0.8319, 0.5025, 0.5794], ["C", 0.9989, 0.8316, 0.5807], ["C", 0.0002, 0.3371, 0.5801], ["Si", 0.1675, 0.6677, 0.5395], ["Si", 0.3338, 0.0006, 0.5402], ["Si", 0.1662, 0.1667, 0.5402], ["Si", 0.3325, 0.4997, 0.5394], ["Si", 0.4999, 0.8344, 0.5399], ["Si", 0.4995, 0.3329, 0.5393], ["Si", 0.6662, 0.6671, 0.5392], ["Si", 0.8338, 0.0007, 0.5397], ["Si", 0.6663, 0.1664, 0.5398], ["Si", 0.8331, 0.5005, 0.5392], ["Si", 0.9999, 0.8329, 0.5398], ["Si", 0.0, 0.3337, 0.5396], ["C", 0.1667, 0.5, 0.5259], ["C", 0.3333, 0.8333, 0.5259], ["C", 0.1667, 1.0, 0.5259], ["C", 0.3333, 0.3333, 0.5259], ["C", 0.5, 0.6667, 0.5259], ["C", 0.5, 0.1667, 0.5259], ["C", 0.6667, 0.5, 0.5259], ["C", 0.8333, 0.8333, 0.5259], ["C", 0.6667, 1.0, 0.5259], ["C", 0.8333, 0.3333, 0.5259], ["C", 0.0, 0.6667, 0.5259], ["C", 0.0, 0.1667, 0.5259], ["Si", 0.1667, 0.5, 0.4849], ["Si", 0.3333, 0.8333, 0.4849], ["Si", 0.1667, 1.0, 0.4849], ["Si", 0.3333, 0.3333, 0.4849], ["Si", 0.5, 0.6667, 0.4849], ["Si", 0.5, 0.1667, 0.4849], ["Si", 0.6667, 0.5, 0.4849], ["Si", 0.8333, 0.8333, 0.4849], ["Si", 0.6667, 1.0, 0.4849], ["Si", 0.8333, 0.3333, 0.4849], ["Si", 0.0, 0.6667, 0.4849], ["Si", 0.0, 0.1667, 0.4849], ["C", 0.1667, 0.6667, 0.4712], ["C", 0.3333, 0.0, 0.4712], ["C", 0.1667, 0.1667, 0.4712], ["C", 0.3333, 0.5, 0.4712], ["C", 0.5, 0.8333, 0.4712], ["C", 0.5, 0.3333, 0.4712], ["C", 0.6667, 0.6667, 0.4712], ["C", 0.8333, 0.0, 0.4712], ["C", 0.6667, 0.1667, 0.4712], ["C", 0.8333, 0.5, 0.4712], ["C", 0.0, 0.8333, 0.4712], ["C", 0.0, 0.3333, 0.4712], ["Si", 0.1667, 0.6667, 0.4303], ["Si", 0.3333, 0.0, 0.4303], ["Si", 0.1667, 0.1667, 0.4303], ["Si", 0.3333, 0.5, 0.4303], ["Si", 0.5, 0.8333, 0.4303], ["Si", 0.5, 0.3333, 0.4303], ["Si", 0.6667, 0.6667, 0.4303], ["Si", 0.8333, 0.0, 0.4303], ["Si", 0.6667, 0.1667, 0.4303], ["Si", 0.8333, 0.5, 0.4303], ["Si", 0.0, 0.8333, 0.4303], ["Si", 0.0, 0.3333, 0.4303], ["C", 1.0, 0.5, 0.4168], ["C", 0.1667, 0.8333, 0.4168], ["C", 0.0, 0.0, 0.4168], ["C", 0.1667, 0.3333, 0.4168], ["C", 0.3333, 0.6667, 0.4168], ["C", 0.3333, 0.1667, 0.4168], ["C", 0.5, 0.5, 0.4168], ["C", 0.6667, 0.8333, 0.4168], ["C", 0.5, 1.0, 0.4168], ["C", 0.6667, 0.3333, 0.4168], ["C", 0.8333, 0.6667, 0.4168], ["C", 0.8333, 0.1667, 0.4168], ["Si", 1.0, 0.5, 0.3757], ["Si", 0.1667, 0.8333, 0.3757], ["Si", 0.0, 0.0, 0.3757], ["Si", 0.1667, 0.3333, 0.3757], ["Si", 0.3333, 0.6667, 0.3757], ["Si", 0.3333, 0.1667, 0.3757], ["Si", 0.5, 0.5, 0.3757], ["Si", 0.6667, 0.8333, 0.3757], ["Si", 0.5, 1.0, 0.3757], ["Si", 0.6667, 0.3333, 0.3757], ["Si", 0.8333, 0.6667, 0.3757], ["Si", 0.8333, 0.1667, 0.3757], ["C", 0.1667, 0.6667, 0.362], ["C", 0.3333, 0.0, 0.362], ["C", 0.1667, 0.1667, 0.362], ["C", 0.3333, 0.5, 0.362], ["C", 0.5, 0.8333, 0.362], ["C", 0.5, 0.3333, 0.362], ["C", 0.6667, 0.6667, 0.362], ["C", 0.8333, 0.0, 0.362], ["C", 0.6667, 0.1667, 0.362], ["C", 0.8333, 0.5, 0.362], ["C", 0.0, 0.8333, 0.362], ["C", 0.0, 0.3333, 0.362], ["H", 0.1667, 0.6667, 0.3388], ["H", 0.3333, 0.0, 0.3388], ["H", 0.1667, 0.1667, 0.3388], ["H", 0.3333, 0.5, 0.3388], ["H", 0.5, 0.8333, 0.3388], ["H", 0.5, 0.3333, 0.3388], ["H", 0.6667, 0.6667, 0.3388], ["H", 0.8333, 0.0, 0.3388], ["H", 0.6667, 0.1667, 0.3388], ["H", 0.8333, 0.5, 0.3388], ["H", 0.0, 0.8333, 0.3388], ["H", 0.0, 0.3333, 0.3388], ["Si", 0.0028, 0.5009, 0.9977], ["Si", 0.163, 0.8364, 0.999], ["Si", 0.0031, 0.0054, 0.9993], ["Si", 0.1746, 0.3371, 0.9995], ["Si", 0.3354, 0.6681, 0.9996], ["Si", 0.3338, 0.1661, 0.0033], ["Si", 0.5001, 0.4958, 0.0005], ["Si", 0.6686, 0.8329, 0.9977], ["Si", 0.4969, 0.9987, 0.9989], ["Si", 0.6643, 0.3286, 0.9998], ["Si", 0.8311, 0.6625, 0.9997], ["Si", 0.8363, 0.1677, 0.9989], ["C", 0.1667, 0.6688, 0.0125], ["C", 0.3319, 0.9978, 0.014], ["C", 0.1678, 0.1685, 0.0143], ["C", 0.3366, 0.5024, 0.014], ["C", 0.5026, 0.8346, 0.0127], ["C", 0.5018, 0.3321, 0.0149], ["C", 0.6662, 0.6659, 0.0131], ["C", 0.8338, 0.0001, 0.0128], ["C", 0.6668, 0.1642, 0.013], ["C", 0.8338, 0.4967, 0.0128], ["C", 0.9969, 0.834, 0.0132], ["C", 0.0039, 0.3351, 0.0124], ["Si", 0.1663, 0.6669, 0.0538], ["Si", 0.333, 0.9994, 0.0548], ["Si", 0.1667, 0.1669, 0.0549], ["Si", 0.3338, 0.5007, 0.0546], ["Si", 0.5009, 0.8337, 0.0539], ["Si", 0.5002, 0.333, 0.0552], ["Si", 0.6666, 0.667, 0.0541], ["Si", 0.833, 0.9997, 0.054], ["Si", 0.6668, 0.166, 0.0541], ["Si", 0.8337, 0.4993, 0.054], ["Si", 0.9992, 0.8334, 0.0542], ["Si", 0.0007, 0.3339, 0.0538], ["C", 0.1667, 0.5, 0.0681], ["C", 0.3333, 0.8333, 0.0681], ["C", 0.1667, 1.0, 0.0681], ["C", 0.3333, 0.3333, 0.0681], ["C", 0.5, 0.6667, 0.0681], ["C", 0.5, 0.1667, 0.0681], ["C", 0.6667, 0.5, 0.0681], ["C", 0.8333, 0.8333, 0.0681], ["C", 0.6667, 1.0, 0.0681], ["C", 0.8333, 0.3333, 0.0681], ["C", 0.0, 0.6667, 0.0681], ["C", 0.0, 0.1667, 0.0681], ["Si", 0.1667, 0.5, 0.1092], ["Si", 0.3333, 0.8333, 0.1092], ["Si", 0.1667, 1.0, 0.1092], ["Si", 0.3333, 0.3333, 0.1092], ["Si", 0.5, 0.6667, 0.1092], ["Si", 0.5, 0.1667, 0.1092], ["Si", 0.6667, 0.5, 0.1092], ["Si", 0.8333, 0.8333, 0.1092], ["Si", 0.6667, 1.0, 0.1092], ["Si", 0.8333, 0.3333, 0.1092], ["Si", 0.0, 0.6667, 0.1092], ["Si", 0.0, 0.1667, 0.1092], ["C", 0.1667, 0.6667, 0.1228], ["C", 0.3333, 0.0, 0.1228], ["C", 0.1667, 0.1667, 0.1228], ["C", 0.3333, 0.5, 0.1228], ["C", 0.5, 0.8333, 0.1228], ["C", 0.5, 0.3333, 0.1228], ["C", 0.6667, 0.6667, 0.1228], ["C", 0.8333, 0.0, 0.1228], ["C", 0.6667, 0.1667, 0.1228], ["C", 0.8333, 0.5, 0.1228], ["C", 0.0, 0.8333, 0.1228], ["C", 0.0, 0.3333, 0.1228], ["Si", 0.1667, 0.6667, 0.1637], ["Si", 0.3333, 0.0, 0.1637], ["Si", 0.1667, 0.1667, 0.1637], ["Si", 0.3333, 0.5, 0.1637], ["Si", 0.5, 0.8333, 0.1637], ["Si", 0.5, 0.3333, 0.1637], ["Si", 0.6667, 0.6667, 0.1637], ["Si", 0.8333, 0.0, 0.1637], ["Si", 0.6667, 0.1667, 0.1637], ["Si", 0.8333, 0.5, 0.1637], ["Si", 0.0, 0.8333, 0.1637], ["Si", 0.0, 0.3333, 0.1637], ["C", 1.0, 0.5, 0.1773], ["C", 0.1667, 0.8333, 0.1773], ["C", 0.0, 0.0, 0.1773], ["C", 0.1667, 0.3333, 0.1773], ["C", 0.3333, 0.6667, 0.1773], ["C", 0.3333, 0.1667, 0.1773], ["C", 0.5, 0.5, 0.1773], ["C", 0.6667, 0.8333, 0.1773], ["C", 0.5, 1.0, 0.1773], ["C", 0.6667, 0.3333, 0.1773], ["C", 0.8333, 0.6667, 0.1773], ["C", 0.8333, 0.1667, 0.1773], ["Si", 1.0, 0.5, 0.2183], ["Si", 0.1667, 0.8333, 0.2183], ["Si", 0.0, 0.0, 0.2183], ["Si", 0.1667, 0.3333, 0.2183], ["Si", 0.3333, 0.6667, 0.2183], ["Si", 0.3333, 0.1667, 0.2183], ["Si", 0.5, 0.5, 0.2183], ["Si", 0.6667, 0.8333, 0.2183], ["Si", 0.5, 1.0, 0.2183], ["Si", 0.6667, 0.3333, 0.2183], ["Si", 0.8333, 0.6667, 0.2183], ["Si", 0.8333, 0.1667, 0.2183], ["C", 0.1667, 0.6667, 0.232], ["C", 0.3333, 0.0, 0.232], ["C", 0.1667, 0.1667, 0.232], ["C", 0.3333, 0.5, 0.232], ["C", 0.5, 0.8333, 0.232], ["C", 0.5, 0.3333, 0.232], ["C", 0.6667, 0.6667, 0.232], ["C", 0.8333, 0.0, 0.232], ["C", 0.6667, 0.1667, 0.232], ["C", 0.8333, 0.5, 0.232], ["C", 0.0, 0.8333, 0.232], ["C", 0.0, 0.3333, 0.232], ["H", 0.1667, 0.6667, 0.2552], ["H", 0.3333, 0.0, 0.2552], ["H", 0.1667, 0.1667, 0.2552], ["H", 0.3333, 0.5, 0.2552], ["H", 0.5, 0.8333, 0.2552], ["H", 0.5, 0.3333, 0.2552], ["H", 0.6667, 0.6667, 0.2552], ["H", 0.8333, 0.0, 0.2552], ["H", 0.6667, 0.1667, 0.2552], ["H", 0.8333, 0.5, 0.2552], ["H", 0.0, 0.8333, 0.2552], ["H", 0.0, 0.3333, 0.2552], ["O", 0.9557, 0.234, 0.8405], ["O", 0.5451, 0.1772, 0.9006], ["O", 0.8106, 0.6623, 0.6292], ["La", 0.675, 0.2082, 0.7328], ["O", 0.966, 0.1558, 0.6832], ["O", 0.1119, 0.9865, 0.6894], ["O", 0.1761, 0.5931, 0.8395], ["La", 0.0394, 0.6381, 0.7329], ["O", 0.3364, 0.1773, 0.6312], ["O", 0.1958, 0.34, 0.9647], ["O", 0.8886, 0.0269, 0.9045], ["O", 0.5139, 0.2261, 0.8321], ["La", 0.4044, 0.2893, 0.7899], ["Dy", 0.9825, 0.781, 0.6609], ["O", 0.0982, 0.1201, 0.7569], ["O", 0.8636, 0.2979, 0.9058], ["O", 0.4834, 0.9982, 0.9638], ["O", 0.3382, 0.6685, 0.9644], ["O", 0.2216, 0.3107, 0.8102], ["O", 0.9667, 0.6875, 0.9068], ["O", 0.4826, 0.2624, 0.7406], ["O", 0.507, 0.4047, 0.6812], ["O", 0.8382, 0.1786, 0.6294], ["O", 0.3145, 0.0437, 0.7824], ["La", 0.1969, 0.7185, 0.9307], ["La", 0.628, 0.5175, 0.7253], ["O", 0.8255, 0.6525, 0.9645], ["O", 0.634, 0.9941, 0.8435], ["O", 0.998, 0.5187, 0.6273], ["O", 0.6737, 0.8311, 0.9619], ["O", 0.6031, 0.492, 0.9099], ["La", 0.4902, 0.806, 0.7331], ["Dy", 0.1414, 0.1561, 0.6579], ["O", 0.8721, 0.9578, 0.7993], ["O", 0.279, 0.2436, 0.8955], ["O", 0.5014, 0.005, 0.6321], ["La", 0.0005, 0.2334, 0.7886], ["La", 0.2041, 0.4042, 0.8564], ["La", 0.6518, 0.0399, 0.9295], ["La", 0.8098, 0.4657, 0.9295], ["O", 0.7983, 0.4595, 0.7406], ["La", 0.5756, 0.6223, 0.6552], ["O", 0.0892, 0.9656, 0.843], ["O", 0.321, 0.8872, 0.8304], ["Dy", 0.5156, 0.0326, 0.8065], ["O", 0.8414, 0.1706, 0.9635], ["O", 0.4925, 0.7634, 0.6827], ["O", 0.3417, 0.6657, 0.6298], ["La", 0.4144, 0.7781, 0.8629], ["O", 0.7119, 0.0083, 0.7228], ["O", 0.1559, 0.8489, 0.964], ["O", 0.5439, 0.8238, 0.9052], ["O", 0.6676, 0.3414, 0.6284], ["La", 0.0346, 0.7168, 0.8562], ["O", 0.7861, 0.7254, 0.6899], ["La", 0.7052, 0.0149, 0.6674], ["O", 0.7802, 0.7321, 0.8482], ["La", 0.0395, 0.2564, 0.928], ["La", 0.8939, 0.8436, 0.9328], ["O", 0.6102, 0.6937, 0.7496], ["O", 0.4954, 0.4739, 0.9658], ["O", 0.0242, 0.7114, 0.802], ["O", 0.9987, 0.9821, 0.6303], ["O", 0.2481, 0.5393, 0.9019], ["La", 0.6401, 0.7324, 0.8008], ["Dy", 0.5251, 0.221, 0.6619], ["La", 0.7472, 0.2379, 0.8622], ["O", 0.7263, 0.2088, 0.7835], ["Dy", 0.2272, 0.6985, 0.7965], ["La", 0.9729, 0.3775, 0.663], ["La", 0.3237, 0.0774, 0.8662], ["La", 0.8278, 0.4654, 0.7956], ["O", 0.0984, 0.6706, 0.6834], ["O", 0.4377, 0.0154, 0.6936], ["O", 0.6724, 0.8443, 0.6293], ["La", 0.43, 0.2582, 0.9354], ["O", 0.4585, 0.5842, 0.8434], ["O", 0.1564, 0.337, 0.6308], ["O", 0.6477, 0.316, 0.9645], ["O", 0.6311, 0.5063, 0.7936], ["O", 0.0576, 0.4865, 0.7739], ["Dy", 0.0697, 0.9346, 0.7923], ["La", 0.8764, 0.9815, 0.8538], ["O", 0.8206, 0.4744, 0.8478], ["O", 0.1717, 0.8357, 0.6302], ["La", 0.6134, 0.5023, 0.8599], ["O", 0.4758, 0.8165, 0.788], ["O", 0.2606, 0.8541, 0.8879], ["La", 0.2762, 0.0218, 0.7302], ["O", 0.2717, 0.7947, 0.7462], ["O", 0.0173, 0.8341, 0.7458], ["Dy", 0.3229, 0.8089, 0.6613], ["O", 0.0142, 0.0256, 0.9641], ["La", 0.919, 0.9657, 0.7229], ["O", 0.006, 0.5049, 0.9619], ["O", 0.7361, 0.2535, 0.6836], ["La", 0.4651, 0.6103, 0.9302]]}, "structure_after_r2scan": {"lattice_angstrom": [[9.228, 5.328, 0.0], [-9.228, 5.328, 0.0], [0.0, 0.0, 46.134]], "sites_fractional": [["Si", 0.9996, 0.5057, 0.5932], ["Si", 0.1689, 0.8339, 0.5948], ["Si", 0.9972, 0.9942, 0.5949], ["Si", 0.1615, 0.3317, 0.5956], ["Si", 0.3345, 0.6682, 0.5948], ["Si", 0.3314, 0.1667, 0.5955], ["Si", 0.4977, 0.4984, 0.5848], ["Si", 0.6668, 0.8393, 0.5943], ["Si", 0.5009, 0.0026, 0.5961], ["Si", 0.6698, 0.3366, 0.5939], ["Si", 0.8305, 0.6638, 0.594], ["Si", 0.8344, 0.1703, 0.5943], ["C", 0.1697, 0.6692, 0.5802], ["C", 0.3345, 0.0026, 0.5815], ["C", 0.1645, 0.1657, 0.5817], ["C", 0.3298, 0.4982, 0.5808], ["C", 0.4997, 0.836, 0.5809], ["C", 0.4986, 0.3316, 0.5801], ["C", 0.6648, 0.6686, 0.5804], ["C", 0.8348, 0.0019, 0.5808], ["C", 0.6661, 0.1674, 0.5809], ["C", 0.8319, 0.5013, 0.5794], ["C", 0.9992, 0.8305, 0.5808], ["C", 0.0004, 0.3366, 0.5805], ["Si", 0.1675, 0.6678, 0.5397], ["Si", 0.3334, 0.0001, 0.5403], ["Si", 0.1655, 0.1657, 0.5403], ["Si", 0.3315, 0.4994, 0.5388], ["Si", 0.4998, 0.8348, 0.54], ["Si", 0.4995, 0.3318, 0.5386], ["Si", 0.667, 0.6677, 0.5386], ["Si", 0.8337, 0.0008, 0.5399], ["Si", 0.6666, 0.1664, 0.54], ["Si", 0.8336, 0.5002, 0.5393], ["Si", 0.0004, 0.8325, 0.5399], ["Si", 0.9998, 0.3334, 0.5398], ["C", 0.1667, 0.5, 0.5259], ["C", 0.3333, 0.8333, 0.5259], ["C", 0.1667, 1.0, 0.5259], ["C", 0.3333, 0.3333, 0.5259], ["C", 0.5, 0.6667, 0.5259], ["C", 0.5, 0.1667, 0.5259], ["C", 0.6667, 0.5, 0.5259], ["C", 0.8333, 0.8333, 0.5259], ["C", 0.6667, 1.0, 0.5259], ["C", 0.8333, 0.3333, 0.5259], ["C", 0.0, 0.6667, 0.5259], ["C", 0.0, 0.1667, 0.5259], ["Si", 0.1667, 0.5, 0.4849], ["Si", 0.3333, 0.8333, 0.4849], ["Si", 0.1667, 1.0, 0.4849], ["Si", 0.3333, 0.3333, 0.4849], ["Si", 0.5, 0.6667, 0.4849], ["Si", 0.5, 0.1667, 0.4849], ["Si", 0.6667, 0.5, 0.4849], ["Si", 0.8333, 0.8333, 0.4849], ["Si", 0.6667, 1.0, 0.4849], ["Si", 0.8333, 0.3333, 0.4849], ["Si", 0.0, 0.6667, 0.4849], ["Si", 0.0, 0.1667, 0.4849], ["C", 0.1667, 0.6667, 0.4712], ["C", 0.3333, 0.0, 0.4712], ["C", 0.1667, 0.1667, 0.4712], ["C", 0.3333, 0.5, 0.4712], ["C", 0.5, 0.8333, 0.4712], ["C", 0.5, 0.3333, 0.4712], ["C", 0.6667, 0.6667, 0.4712], ["C", 0.8333, 0.0, 0.4712], ["C", 0.6667, 0.1667, 0.4712], ["C", 0.8333, 0.5, 0.4712], ["C", 0.0, 0.8333, 0.4712], ["C", 0.0, 0.3333, 0.4712], ["Si", 0.1667, 0.6667, 0.4303], ["Si", 0.3333, 0.0, 0.4303], ["Si", 0.1667, 0.1667, 0.4303], ["Si", 0.3333, 0.5, 0.4303], ["Si", 0.5, 0.8333, 0.4303], ["Si", 0.5, 0.3333, 0.4303], ["Si", 0.6667, 0.6667, 0.4303], ["Si", 0.8333, 0.0, 0.4303], ["Si", 0.6667, 0.1667, 0.4303], ["Si", 0.8333, 0.5, 0.4303], ["Si", 0.0, 0.8333, 0.4303], ["Si", 0.0, 0.3333, 0.4303], ["C", 1.0, 0.5, 0.4168], ["C", 0.1667, 0.8333, 0.4168], ["C", 0.0, 0.0, 0.4168], ["C", 0.1667, 0.3333, 0.4168], ["C", 0.3333, 0.6667, 0.4168], ["C", 0.3333, 0.1667, 0.4168], ["C", 0.5, 0.5, 0.4168], ["C", 0.6667, 0.8333, 0.4168], ["C", 0.5, 1.0, 0.4168], ["C", 0.6667, 0.3333, 0.4168], ["C", 0.8333, 0.6667, 0.4168], ["C", 0.8333, 0.1667, 0.4168], ["Si", 1.0, 0.5, 0.3757], ["Si", 0.1667, 0.8333, 0.3757], ["Si", 0.0, 0.0, 0.3757], ["Si", 0.1667, 0.3333, 0.3757], ["Si", 0.3333, 0.6667, 0.3757], ["Si", 0.3333, 0.1667, 0.3757], ["Si", 0.5, 0.5, 0.3757], ["Si", 0.6667, 0.8333, 0.3757], ["Si", 0.5, 1.0, 0.3757], ["Si", 0.6667, 0.3333, 0.3757], ["Si", 0.8333, 0.6667, 0.3757], ["Si", 0.8333, 0.1667, 0.3757], ["C", 0.1667, 0.6667, 0.362], ["C", 0.3333, 0.0, 0.362], ["C", 0.1667, 0.1667, 0.362], ["C", 0.3333, 0.5, 0.362], ["C", 0.5, 0.8333, 0.362], ["C", 0.5, 0.3333, 0.362], ["C", 0.6667, 0.6667, 0.362], ["C", 0.8333, 0.0, 0.362], ["C", 0.6667, 0.1667, 0.362], ["C", 0.8333, 0.5, 0.362], ["C", 0.0, 0.8333, 0.362], ["C", 0.0, 0.3333, 0.362], ["H", 0.1667, 0.6667, 0.3388], ["H", 0.3333, 0.0, 0.3388], ["H", 0.1667, 0.1667, 0.3388], ["H", 0.3333, 0.5, 0.3388], ["H", 0.5, 0.8333, 0.3388], ["H", 0.5, 0.3333, 0.3388], ["H", 0.6667, 0.6667, 0.3388], ["H", 0.8333, 0.0, 0.3388], ["H", 0.6667, 0.1667, 0.3388], ["H", 0.8333, 0.5, 0.3388], ["H", 0.0, 0.8333, 0.3388], ["H", 0.0, 0.3333, 0.3388], ["Si", 0.0031, 0.4999, 0.998], ["Si", 0.1613, 0.8335, 0.9985], ["Si", 0.002, 0.0031, 0.9995], ["Si", 0.1736, 0.3375, 0.9999], ["Si", 0.3355, 0.6671, 0.0], ["Si", 0.3326, 0.1649, 0.0095], ["Si", 0.4985, 0.4952, 0.0006], ["Si", 0.6682, 0.8316, 0.9976], ["Si", 0.4988, 0.9986, 0.9989], ["Si", 0.6654, 0.3271, 0.9999], ["Si", 0.8295, 0.6606, 0.9996], ["Si", 0.8364, 0.1666, 0.9991], ["C", 0.1671, 0.6685, 0.0125], ["C", 0.3313, 0.9969, 0.0136], ["C", 0.1671, 0.1676, 0.0145], ["C", 0.3358, 0.5015, 0.0144], ["C", 0.5024, 0.8343, 0.0127], ["C", 0.5013, 0.3308, 0.0149], ["C", 0.6652, 0.6642, 0.013], ["C", 0.8339, 0.999, 0.0129], ["C", 0.6671, 0.1634, 0.0132], ["C", 0.8334, 0.496, 0.0128], ["C", 0.9966, 0.8324, 0.0129], ["C", 0.0033, 0.3339, 0.0127], ["Si", 0.166, 0.6666, 0.0537], ["Si", 0.3329, 0.9984, 0.0553], ["Si", 0.1657, 0.1667, 0.0557], ["Si", 0.3337, 0.501, 0.0546], ["Si", 0.5014, 0.8338, 0.0538], ["Si", 0.501, 0.3336, 0.0558], ["Si", 0.6662, 0.667, 0.054], ["Si", 0.8326, 0.999, 0.0538], ["Si", 0.6674, 0.1658, 0.0541], ["Si", 0.8338, 0.4989, 0.0539], ["Si", 0.9985, 0.8325, 0.054], ["Si", 0.0006, 0.3341, 0.0538], ["C", 0.1667, 0.5, 0.0681], ["C", 0.3333, 0.8333, 0.0681], ["C", 0.1667, 1.0, 0.0681], ["C", 0.3333, 0.3333, 0.0681], ["C", 0.5, 0.6667, 0.0681], ["C", 0.5, 0.1667, 0.0681], ["C", 0.6667, 0.5, 0.0681], ["C", 0.8333, 0.8333, 0.0681], ["C", 0.6667, 1.0, 0.0681], ["C", 0.8333, 0.3333, 0.0681], ["C", 0.0, 0.6667, 0.0681], ["C", 0.0, 0.1667, 0.0681], ["Si", 0.1667, 0.5, 0.1092], ["Si", 0.3333, 0.8333, 0.1092], ["Si", 0.1667, 1.0, 0.1092], ["Si", 0.3333, 0.3333, 0.1092], ["Si", 0.5, 0.6667, 0.1092], ["Si", 0.5, 0.1667, 0.1092], ["Si", 0.6667, 0.5, 0.1092], ["Si", 0.8333, 0.8333, 0.1092], ["Si", 0.6667, 1.0, 0.1092], ["Si", 0.8333, 0.3333, 0.1092], ["Si", 0.0, 0.6667, 0.1092], ["Si", 0.0, 0.1667, 0.1092], ["C", 0.1667, 0.6667, 0.1228], ["C", 0.3333, 0.0, 0.1228], ["C", 0.1667, 0.1667, 0.1228], ["C", 0.3333, 0.5, 0.1228], ["C", 0.5, 0.8333, 0.1228], ["C", 0.5, 0.3333, 0.1228], ["C", 0.6667, 0.6667, 0.1228], ["C", 0.8333, 0.0, 0.1228], ["C", 0.6667, 0.1667, 0.1228], ["C", 0.8333, 0.5, 0.1228], ["C", 0.0, 0.8333, 0.1228], ["C", 0.0, 0.3333, 0.1228], ["Si", 0.1667, 0.6667, 0.1637], ["Si", 0.3333, 0.0, 0.1637], ["Si", 0.1667, 0.1667, 0.1637], ["Si", 0.3333, 0.5, 0.1637], ["Si", 0.5, 0.8333, 0.1637], ["Si", 0.5, 0.3333, 0.1637], ["Si", 0.6667, 0.6667, 0.1637], ["Si", 0.8333, 0.0, 0.1637], ["Si", 0.6667, 0.1667, 0.1637], ["Si", 0.8333, 0.5, 0.1637], ["Si", 0.0, 0.8333, 0.1637], ["Si", 0.0, 0.3333, 0.1637], ["C", 1.0, 0.5, 0.1773], ["C", 0.1667, 0.8333, 0.1773], ["C", 0.0, 0.0, 0.1773], ["C", 0.1667, 0.3333, 0.1773], ["C", 0.3333, 0.6667, 0.1773], ["C", 0.3333, 0.1667, 0.1773], ["C", 0.5, 0.5, 0.1773], ["C", 0.6667, 0.8333, 0.1773], ["C", 0.5, 1.0, 0.1773], ["C", 0.6667, 0.3333, 0.1773], ["C", 0.8333, 0.6667, 0.1773], ["C", 0.8333, 0.1667, 0.1773], ["Si", 1.0, 0.5, 0.2183], ["Si", 0.1667, 0.8333, 0.2183], ["Si", 0.0, 0.0, 0.2183], ["Si", 0.1667, 0.3333, 0.2183], ["Si", 0.3333, 0.6667, 0.2183], ["Si", 0.3333, 0.1667, 0.2183], ["Si", 0.5, 0.5, 0.2183], ["Si", 0.6667, 0.8333, 0.2183], ["Si", 0.5, 1.0, 0.2183], ["Si", 0.6667, 0.3333, 0.2183], ["Si", 0.8333, 0.6667, 0.2183], ["Si", 0.8333, 0.1667, 0.2183], ["C", 0.1667, 0.6667, 0.232], ["C", 0.3333, 0.0, 0.232], ["C", 0.1667, 0.1667, 0.232], ["C", 0.3333, 0.5, 0.232], ["C", 0.5, 0.8333, 0.232], ["C", 0.5, 0.3333, 0.232], ["C", 0.6667, 0.6667, 0.232], ["C", 0.8333, 0.0, 0.232], ["C", 0.6667, 0.1667, 0.232], ["C", 0.8333, 0.5, 0.232], ["C", 0.0, 0.8333, 0.232], ["C", 0.0, 0.3333, 0.232], ["H", 0.1667, 0.6667, 0.2552], ["H", 0.3333, 0.0, 0.2552], ["H", 0.1667, 0.1667, 0.2552], ["H", 0.3333, 0.5, 0.2552], ["H", 0.5, 0.8333, 0.2552], ["H", 0.5, 0.3333, 0.2552], ["H", 0.6667, 0.6667, 0.2552], ["H", 0.8333, 0.0, 0.2552], ["H", 0.6667, 0.1667, 0.2552], ["H", 0.8333, 0.5, 0.2552], ["H", 0.0, 0.8333, 0.2552], ["H", 0.0, 0.3333, 0.2552], ["O", 0.9516, 0.2196, 0.8401], ["O", 0.5405, 0.1649, 0.8992], ["O", 0.8107, 0.6618, 0.6289], ["La", 0.6728, 0.1984, 0.7315], ["O", 0.9682, 0.1523, 0.6831], ["O", 0.1097, 0.9729, 0.6888], ["O", 0.1761, 0.581, 0.8397], ["La", 0.043, 0.6237, 0.7328], ["O", 0.3383, 0.178, 0.6311], ["O", 0.1932, 0.3369, 0.9652], ["O", 0.875, 0.0082, 0.9048], ["O", 0.5175, 0.2127, 0.8305], ["La", 0.4014, 0.2741, 0.7892], ["Dy", 0.9871, 0.7691, 0.6604], ["O", 0.0977, 0.1032, 0.7562], ["O", 0.8574, 0.2831, 0.9061], ["O", 0.4833, 0.0002, 0.9638], ["O", 0.3391, 0.6641, 0.9649], ["O", 0.2146, 0.2827, 0.8109], ["O", 0.9665, 0.6787, 0.9072], ["O", 0.4789, 0.252, 0.7401], ["O", 0.5099, 0.4017, 0.6815], ["O", 0.8386, 0.1776, 0.6294], ["O", 0.3149, 0.0303, 0.7818], ["La", 0.2078, 0.7185, 0.9303], ["La", 0.6307, 0.51, 0.7267], ["O", 0.8234, 0.6489, 0.9644], ["O", 0.6314, 0.9792, 0.8429], ["O", 0.995, 0.5212, 0.6278], ["O", 0.6737, 0.8292, 0.9619], ["O", 0.5957, 0.4738, 0.9096], ["La", 0.4949, 0.8007, 0.7325], ["Dy", 0.1406, 0.1473, 0.6582], ["O", 0.8741, 0.9445, 0.799], ["O", 0.2744, 0.2247, 0.8945], ["O", 0.5012, 0.0032, 0.6322], ["La", 0.9973, 0.2157, 0.7877], ["La", 0.2007, 0.3891, 0.8561], ["La", 0.6527, 0.0274, 0.9299], ["La", 0.8148, 0.4588, 0.9301], ["O", 0.8001, 0.4493, 0.7405], ["La", 0.5875, 0.6208, 0.6562], ["O", 0.0859, 0.9468, 0.8426], ["O", 0.3207, 0.8747, 0.8291], ["Dy", 0.5178, 0.0185, 0.8054], ["O", 0.841, 0.1693, 0.9638], ["O", 0.4967, 0.7556, 0.6826], ["O", 0.3417, 0.661, 0.6297], ["La", 0.4144, 0.7668, 0.8616], ["O", 0.7162, 0.0042, 0.7225], ["O", 0.1573, 0.8474, 0.9635], ["O", 0.5015, 0.8071, 0.9081], ["O", 0.6624, 0.3439, 0.6284], ["La", 0.0323, 0.701, 0.856], ["O", 0.788, 0.7153, 0.6894], ["La", 0.7091, 0.0134, 0.6672], ["O", 0.77, 0.7193, 0.848], ["La", 0.0413, 0.2518, 0.9281], ["La", 0.906, 0.8405, 0.9335], ["O", 0.6332, 0.7053, 0.748], ["O", 0.4903, 0.4645, 0.9663], ["O", 0.0231, 0.6959, 0.8012], ["O", 0.999, 0.9787, 0.6304], ["O", 0.2329, 0.5055, 0.9041], ["La", 0.6437, 0.723, 0.8002], ["Dy", 0.526, 0.2179, 0.6619], ["La", 0.7468, 0.225, 0.8618], ["O", 0.7268, 0.1954, 0.7823], ["Dy", 0.2262, 0.6832, 0.796], ["La", 0.9798, 0.3751, 0.6623], ["La", 0.3225, 0.0634, 0.8642], ["La", 0.8241, 0.45, 0.7949], ["O", 0.1054, 0.6637, 0.6831], ["O", 0.4447, 0.0089, 0.6941], ["O", 0.6707, 0.84, 0.6294], ["La", 0.434, 0.2474, 0.9326], ["O", 0.4517, 0.564, 0.8436], ["O", 0.1568, 0.3318, 0.6311], ["O", 0.6453, 0.313, 0.9648], ["O", 0.6291, 0.4958, 0.7902], ["O", 0.0602, 0.4712, 0.7735], ["Dy", 0.0706, 0.9203, 0.7918], ["La", 0.8793, 0.97, 0.8535], ["O", 0.8175, 0.4609, 0.8474], ["O", 0.1759, 0.835, 0.6302], ["La", 0.6094, 0.4864, 0.8596], ["O", 0.4738, 0.7984, 0.7881], ["O", 0.2537, 0.8411, 0.8862], ["La", 0.2736, 0.0099, 0.7297], ["O", 0.274, 0.783, 0.7463], ["O", 0.0158, 0.8168, 0.7458], ["Dy", 0.3282, 0.8056, 0.6612], ["O", 0.0203, 0.0268, 0.9644], ["La", 0.9115, 0.9438, 0.7231], ["O", 0.0083, 0.5039, 0.9624], ["O", 0.7393, 0.252, 0.6825], ["La", 0.4576, 0.595, 0.9306]]}, "definitions": "The barrier for holes is the channel's valence edge less the insulator's, and that for electrons is the insulator's conduction edge less the channel's. By our own rule, the glass's valence edge passes over one filled level for every 20 anions, which in oxides usually puts it 0.2 to 0.7 eV under the highest, and with nitrogen can put it further. Its conduction edge passes over up to as many empty levels that are spread over fewer than ten atoms.", "notes_on_the_results": {"caveats": ["Half or more of this design's stacks partly crystallised, so its mean barriers aren't those of a wholly amorphous insulator."]}, "run_times": ["r²SCAN and HSE06 on the channel's crystal in our DFT code (8 atoms): 8 s on 16 vCPUs (Intel Xeon).", "melt, quench and vibrations of the glass with PET-MAD, 6 runs (90 atoms): 1,246 to 1,771 s each on 4 vCPUs (AMD EPYC).", "r²SCAN relaxation of the glass in our DFT code, 6 runs (90 atoms): 284 to 1,079 s each on 16 vCPUs (Intel Xeon).", "levels of the glass in our DFT code, once with HSE06 and twice with dielectric-dependent PBE0, 6 runs (90 atoms): 351 to 621 s each on 16 vCPUs (Intel Xeon).", "melt and quench of the insulator on the channel with PET-MAD, 10 runs (265 atoms): 593 to 5,757 s each on 16 vCPUs (AMD EPYC, Intel Xeon).", "r²SCAN relaxation of the stack in our DFT code, 10 runs (361 atoms): 213 to 1,081 s each on 16 vCPUs (Intel Xeon)."]}